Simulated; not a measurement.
{"formula": "CaTiSiO5", "space_group": "C2/c", "property": "point defect", "of": {"defect": "Li on Ca's site"}, "method": {"name": "HSE06 supercell at one k-point, with the atoms held where r²SCAN left them after a search in PBEsol, and corrected for its size", "program": "VASP 6.6.1, with our DFT code for the band gap and the permittivities, and pydefect 0.10.1 for the correction"}, "notes": ["Charges from +3 to −1 were calculated, in a supercell of 80 atoms whose images lie 9.9 Å apart. There, at one mean-value k-point, away from Γ, VASP relaxed 17 defect structures with PBEsol, and then, with r²SCAN, the best at each charge that the defect held. A relaxation stops, often at its first step in the second functional, once it is predicted to gain under 4 meV more in the first or 8 meV in the second, and that gain is counted. One that runs out of steps may have up to 50 meV left. The size correction (after Kumagai and Oba) uses a static permittivity of 13 to 191 by axis.", "This Li has no valence electron left to give once the defect's charge is −1, so at +1 the further holes are on the host's atoms. Only the nearest neighbours are listed, so longer bonds may be left out.", "In such a compound of Ti, HSE06's gap may be too wide as well as too narrow, and the levels' depths err with it.", "The remaining notes are on the crystal's structure and ground state.", "A measured crystal that otherwise matches it is reported with a distortion to a lower symmetry, which the calculated one lacks.", "In a wide-gap oxide of Ti, V, Nb, Ta, Mo or W, the gap in r²SCAN is typically 0 to 15% below the measured edge of absorption, by our tests."], "caution": "Some of these results are doubtful; see the notes after them.", "values": {"host_band_gap_eV": 4.69, "stable_charges": null, "transition_levels": [{"charges": "+2/+1", "above_valence_band_eV": null, "below_conduction_band_eV": null}, {"charges": "+1/0", "above_valence_band_eV": null, "below_conduction_band_eV": null}, {"charges": "0/-1", "above_valence_band_eV": 1.2, "below_conduction_band_eV": 3.49}]}, "structure": {"cell": {"a": 6.574, "b": 8.697, "c": 7.038, "beta": 113.81}, "sites": [["Ca", "4e", 0, 0.3296, 0.25], ["Ti", "4a", 0, 0, 0], ["Si", "4e", 0, 0.681, 0.25], ["O", "4e", 0, 0.0702, 0.25], ["O", "8f", 0.1013, 0.2125, 0.6169], ["O", "8f", 0.1853, 0.4352, 0.9102]], "relaxed_in": "r²SCAN", "starting_structure": "a calculated one from the Materials Project"}, "ground_state": {"method": "r²SCAN", "program": "our DFT code", "energy_above_hull_meV_per_atom": 0, "magnetic_order": "none"}, "notes_on_the_results": {"notes": ["VASP then ran HSE06 on four of the defect's structures and on the perfect cell, with the atoms held. Those are the states that were stable in r²SCAN or might become so, and the hybrid hasn't tested any other charge. The valence-band top is the perfect cell's highest level, moved by r²SCAN's step from its k-point to the true top, and the gap of 4.7 eV is HSE06's by our DFT code.", "The study in r²SCAN has these doubts. The closed shell at a charge of +1 came out unstable beside a stable open one, from whose structure it wasn't started. So a lower form or spin of it may have been missed, and its energy and levels aren't settled. The hybrid ran only on its structures, so a level beside a charge of +1 isn't settled here either.", "As the Fermi level rises through the gap, the defect's charge seems to go from +2 to +1, then 0, then −1. (+2/+1) isn't settled, and came out 0.86 eV above the valence-band top and 3.83 eV below the conduction-band bottom. (+1/0) isn't settled, and came out 0.98 eV above the valence-band top and 3.71 eV below the conduction-band bottom. (0/−1) lies 1.20 eV above the valence-band top and 3.49 eV below the conduction-band bottom.", "Counting from the valence-band top, the study from r²SCAN's energies, in the same gap, has (+2/0) at 0.84 eV; (0/−1) at 1.14 eV. Not all of that study's levels are settled.", "At a charge of −1, it has 4 O at 2.00 to 2.29 Å, where Ca had 7 O at 2.26 to 2.60 Å (of which 3 O are now 3.02 to 3.20 Å away), and lies 0.7 Å off the site. At a charge of 0, with one unpaired electron and 77% of the atoms' spin on one O, it has 4 O at 2.02 to 2.26 Å, where Ca had 7 O at 2.26 to 2.60 Å (of which 3 O are now 3.03 to 3.32 Å away), and lies 0.7 Å off the site. At a charge of +1, it has 5 O at 1.95 to 2.70 Å, where Ca had 7 O at 2.26 to 2.60 Å (of which 2 O are now 2.73 to 3.02 Å away), and lies 0.4 Å off the site, and one O atom has moved 1.5 Å off its site, and two O have formed a bond of 1.48 Å. At a charge of +2, with one unpaired electron and 62% of the atoms' spin on one O, it has 4 O at 1.97 to 2.22 Å, where Ca had 7 O at 2.26 to 2.60 Å (of which 3 O are now 2.80 to 3.34 Å away), and lies 0.7 Å off the site, and one O atom has moved 1.7 Å off its site, and two O have formed a bond of 1.39 Å.", "At a charge of +2, HSE06 leaves a force of 1.4 eV/Å, net of any in the perfect cell, on an atom, so that state might gain up to some tenths of an eV by relaxing."], "on_the_method": {"known_error": "Only two deep acceptors' levels were checked, which were 0.06 and 0.13 eV deeper than measured."}}, "run_times": {"this_property": ["Our DFT code, r²SCAN single point (16 atoms, 48 k-points): 8 s on 4 vCPUs (AMD EPYC).", "Our DFT code, HSE06 single point with band energies (16 atoms, 30 k-points, bands at 5 k-points): 61 s on 16 vCPUs (AMD EPYC).", "Our DFT code, r²SCAN single point with band energies (16 atoms, 120 k-points, bands at 4 k-points): 12 s on 4 vCPUs (AMD EPYC).", "Our DFT code, r²SCAN DFPT Γ-point phonons, permittivity and Born charges with their ground state (16 atoms, 48 k-points, further k-points of its own for the field's response): 27 s on 16 vCPUs (AMD EPYC).", "Our DFT code, r²SCAN DFPT Γ-point phonons with their ground state (16 atoms, 245 k-points): 56 s on 16 vCPUs (AMD EPYC).", "pydefect, finite-size charge corrections, 20 runs: 3 to 5 s each on 4 vCPUs (AMD EPYC), summing to 81 s.", "Its runs, timed or not, include those on the perfect crystal, and the semilocal search for the defect's structures."]}}